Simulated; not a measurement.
{"formula": "UTiCl6", "space_group": "C2/m", "property": "Bader charges", "method": {"name": "r²SCAN+U+rVV10 (U = 1.4 eV on Ti), with Bader's analysis of the density", "program": "our DFT code", "known_error": "In our tests on over 100 crystals, our DFT code's and VASP's mean charges of an element differed by 0.01 e in the median, and by about 0.3 e at most, in perchlorates, where our DFT code's match a calculation with all the electrons."}, "notes": ["A Bader charge is not an oxidation state: in a salt it's usually smaller, and in an alloy it also counts how the atoms share the space.", "Our own script averages the atoms' charges, and gives any maximum of the density on a bond between two like atoms of a non-metal or metalloid to those atoms.", "The values leave out spin–orbit coupling.", "The remaining notes are on the crystal's structure and ground state.", "A partly filled 5f shell has several states in r²SCAN, and a calculation can end in one that is up to 0.1 eV per atom above the lowest, with another gap and another ranking of the magnetic orders. In our tests against measurement, r²SCAN bound uranium's fluorides and chlorides too strongly, by 0.06 to 0.24 eV per atom, and most at its highest valences.", "The ground state's moments on uranium are the spins alone, without the orbital moments that spin–orbit coupling brings. The real moments on uranium, and their order, may be quite different, or they may vanish.", "r²SCAN puts the filled 5f levels of uranium too high and the empty ones too low, so the real gap may be much wider than r²SCAN's, as it was by 1.5 to 2 eV in our tests of three dioxides.", "r²SCAN+U+rVV10 can choose the wrong magnetic order, or give one to a crystal that really has none."], "caution": "The crystal's structure or ground state is in some doubt; see the notes after the results.", "structure": {"cell": {"a": 6.427, "b": 10.948, "c": 6.347, "beta": 108.01}, "sites": [["U", "2a", 0, 0, 0], ["Ti", "2d", 0, 0.5, 0.5], ["Cl", "4i", 0.2527, 0, 0.7372], ["Cl", "8j", 0.2303, 0.3383, 0.741]], "relaxed_in": "r²SCAN+U+rVV10 (U = 1.4 eV on Ti)", "starting_structure": "a calculated one from the Alexandria database"}, "values": {"mean_charges_e": {"U": 2.33, "Ti": 1.7, "Cl": -0.67}, "mean_basin_volumes_Å3": {"U": 19.6, "Ti": 10.8, "Cl": 30.2}}, "ground_state": {"method": "r²SCAN+U+rVV10", "program": "our DFT code", "energy_above_hull_meV_per_atom": 77, "magnetic_order": "antiferromagnetic"}, "notes_on_the_results": {"notes": ["The remaining notes are on the crystal's structure and ground state.", "The ground state's band edges weren't searched for again with spin–orbit coupling, so its gap with that may be too wide."]}, "run_times": {"this_property": ["Our DFT code, r²SCAN+U+rVV10 single point with Bader charges (32 atoms, 60 k-points, spin-polarised): 34 min on 16 vCPUs (Intel Xeon)."]}}